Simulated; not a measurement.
{"formula": "AgS2", "space_group": "C2/m", "property": "effective masses", "method": {"name": "r²SCAN+rVV10 without spin–orbit coupling or phonons, as the bare bands' conductivity masses, averaged over each edge's carriers at 300 K", "program": "The DFT code and BoltzTraP2 26.3.1"}, "notes": ["The layers lie in the ab plane.", "A carrier's mass is the harmonic mean over directions.", "The distance to the next band is the least at one k-point, among the states within 0.1 eV of the edge.", "Coordinates of k are in the reciprocal axes of the conventional cell.", "The remaining notes are on the crystal's structure and ground state.", "r²SCAN+rVV10 puts Cu's and Ag's filled d levels too high, so such a compound's gap is typically 0.6 to 1.1 eV too narrow, and can close."], "caution": "Some of these results are doubtful; see the notes after them.", "values": {"electron_mass_mₑ": 0.32, "electron_masses_by_direction_mₑ": {"at 3° from the normal to the ab plane": 0.22, "along b": 0.25, "at 3° from a": 1.2}, "electron_mass_within_layers_mₑ": 0.41, "electron_density_of_states_mass_mₑ": 0.61, "effective_density_of_conduction_states_at_300_K_per_cm3": 1.2e+19, "conduction_bottom_at": "near k = (1, 0.28, 0)", "distance_to_the_next_conduction_band_eV": 1.7, "hole_mass_mₑ": 1.3, "hole_masses_by_direction_mₑ": {"at 6° from the normal to the ab plane": 0.84, "along b": 1.6, "at 6° from a": 2.1}, "hole_mass_within_layers_mₑ": 1.8, "hole_density_of_states_mass_mₑ": 2.7, "effective_density_of_valence_states_at_300_K_per_cm3": 1.1e+20, "valence_top_at": "near k = (0.41, 0, −0.31)", "distance_to_the_next_valence_band_eV": 0.01}, "structure": {"cell": {"a": 10.603, "b": 3.672, "c": 7.684, "beta": 123}, "sites": [["Ag", "4i", 0.1318, 0, 0.494], ["S", "4i", 0.2974, 0, 0.2375], ["S", "4i", 0.4849, 0, 0.2282]], "relaxed_in": "r²SCAN+rVV10", "starting_structure": "a calculated one from the Alexandria database"}, "ground_state": {"method": "r²SCAN+rVV10", "program": "dft", "energy_above_hull_meV_per_atom": 91, "magnetic_order": "none"}, "notes_on_the_results": {"notes": ["The gap of these bands, 0.11 eV, is well under HSE06's with spin–orbit coupling, 0.27, so a light band's mass is probably too light.", "The remaining notes are on the crystal's structure and ground state.", "The crystal lies 91 meV per atom above another structure of this formula, one built by analogy in space group Pa-3."], "on_the_method": {"known_error": "These bands' gap is far from HSE06's, which our tests don't cover, and a light band's mass can then be off by a factor of two or more."}}, "run_times": {"this_property": ["r²SCAN+rVV10 single point with band energies, 2 runs (6 atoms, 200 k-points): 6 s (bands at 1 k-point) and 38 s (bands at 128 k-points) on 4 vCPUs.", "r²SCAN+rVV10 single point with band energies, 4 runs (6 atoms, 200 k-points): from 6 s (bands at 254 k-points) to 12 s (bands at 282 k-points) on 16 vCPUs (Intel Xeon), summing to 38 s.", "BoltzTraP2, band interpolation and Boltzmann transport (6 atoms, 3 bands, 624 irreducible k-points): 9 s on 4 vCPUs (Intel Xeon).", "Together these used 14 vCPU-minutes."]}}